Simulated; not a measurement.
{"series": "decomposition of an adsorbed fragment, as the site changes (reaction: SiHCl₂* → SiCl₂* + H*; crystal: Ge; face: (001)-2×1; cover of the other sites: none; other atom's group: H)", "what_changes": "the site", "about": "These values are gathered from the members' own records, and the series may have further members that aren't given here. A pair of members is compared in the methods that have both. The methods disagree on it if two put it in opposite orders, each by more than any stated margin, and it's otherwise too close to tell if one is within that margin. Signs are counted likewise. A percentage is null where the mean size is within the margin. Agreement between methods doesn't show that they're right.", "quantities": [{"quantity": "the reaction energy, in eV", "methods_and_checks": ["Plane-wave PAW DFT on slabs in the DFT code, with no zero-point terms. A learned potential proposed the structures, r²SCAN+rVV10 converged them, and any other method is a single point on those. This sort of step missed our check against measurements. Against a barrier that we estimated from the measured lifetime of SiH₃ on Si(001) and an assumed prefactor, with zero-point terms added and the lowest of our mechanisms, r²SCAN+rVV10 was 0.34 eV too low (36% of its size). On the same structures the error was 0.34 eV (37%) in HSE06-D3(BJ), 0.53 eV (56%) in rev-vdW-DF2, 0.40 eV (43%) in RPBE. RPBE has no dispersion term, so can put a state that dispersion binds, as it does a large adsorbed molecule, far too high. The methods' agreement is therefore also counted without it."], "members": [{"member": "at neighbouring atoms of two dimers in one row (Ge–SiHCl₂ and Ge–H)", "r²SCAN+rVV10": -0.25, "HSE06-D3(BJ)": -0.18, "rev-vdW-DF2": -0.08, "RPBE": -0.08}, {"member": "at the two atoms of one dimer (Ge–SiHCl₂ and Ge–H)", "note": "Its own record lists a doubt.", "r²SCAN+rVV10": -0.25, "HSE06-D3(BJ)": -0.17, "rev-vdW-DF2": -0.09, "RPBE": -0.08}], "agreement": {"margin": 0.03, "all methods but RPBE": {"on_each_member's_sign": {"agree": 2, "disagree": 0}, "on_each_pair's_order": {"agree": 0, "disagree": 0, "too_close_to_tell": 1}}, "all methods": {"on_each_member's_sign": {"agree": 2, "disagree": 0}, "on_each_pair's_order": {"agree": 0, "disagree": 0, "too_close_to_tell": 1}}, "HSE06-D3(BJ) against r²SCAN+rVV10": {"on_each_member's_sign": {"agree": 2, "disagree": 0}, "on_each_pair's_order": {"agree": 0, "disagree": 0, "too_close_to_tell": 1}, "mean_difference": 0.075, "mean_absolute_difference_as_percent_of_the_mean_size": 30.0, "mean_absolute_difference_in_changes_between_members_as_percent_of_their_mean_size": null}, "rev-vdW-DF2 against r²SCAN+rVV10": {"on_each_member's_sign": {"agree": 2, "disagree": 0}, "on_each_pair's_order": {"agree": 0, "disagree": 0, "too_close_to_tell": 1}, "mean_difference": 0.165, "mean_absolute_difference_as_percent_of_the_mean_size": 66.0, "mean_absolute_difference_in_changes_between_members_as_percent_of_their_mean_size": null}, "RPBE against r²SCAN+rVV10": {"on_each_member's_sign": {"agree": 2, "disagree": 0}, "on_each_pair's_order": {"agree": 0, "disagree": 0, "too_close_to_tell": 1}, "mean_difference": 0.17, "mean_absolute_difference_as_percent_of_the_mean_size": 68.0, "mean_absolute_difference_in_changes_between_members_as_percent_of_their_mean_size": null}}}]}